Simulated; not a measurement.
{"formula": "FeAlO3", "space_group": "R-3", "property": "band gap", "method": {"name": "HSE06, without phonons or spin–orbit coupling", "program": "dft", "known_error": "In our tests on 44 magnetic insulators of 3d metals, HSE06 missed the measured gap, mostly an edge of absorption, by 0.7 eV on average, and was usually too wide."}, "notes": ["Whether the gap is direct is judged in the zone of the magnetic cell, which is twice as large as the crystal's primitive cell and folds its bands.", "Excitations within a partly filled d shell can absorb light far below this gap.", "The remaining notes are on the crystal's structure and ground state.", "r²SCAN+U can choose the wrong magnetic order, or give one to a crystal that really has none."], "structure": {"cell": {"a": 4.913, "c": 13.465}, "sites": [["Fe", "6c", 0, 0, 0.1404], ["Al", "6c", 0, 0, 0.3476], ["O", "18f", 0.0149, 0.3127, 0.2543]], "relaxed_in": "r²SCAN+U (U = 2.5 eV on Fe)", "starting_structure": "a calculated one from the Materials Project"}, "values": {"band_gap_eV": 3.48, "gap_type": "indirect", "least_direct_gap_eV": 3.53, "sizes_of_the_largest_moments_within_atomic_spheres_μB": {"Fe": 3.99, "O": 0.19}}, "ground_state": {"method": "r²SCAN+U", "program": "dft", "energy_above_hull_meV_per_atom": 38, "band_gap_eV": 2.47, "magnetic_order": "antiferromagnetic"}, "notes_on_the_results": {"notes": ["The remaining notes are on the crystal's structure and ground state.", "Another structure of this formula, one from the Materials Project in space group Pna2_1, lies 17 meV per atom below the crystal."]}, "run_times": {"this_property": ["HSE06 single point with band energies (20 atoms, 49 k-points, bands at 6 k-points, spin-polarised): 27 s on 16 vCPUs (AMD EPYC)."]}}